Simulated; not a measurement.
{"material": "amorphous Si₆₂Ge₂₄B₁₄ oxide", "nominal_atomic_percent": {"B": 4.78, "Ge": 8.19, "O": 65.87, "Si": 21.16}, "how_its_cells_were_made": "The learned potential PET-MAD-S 1.6 cooled 6 melts of about 99 atoms (starting temperature 4400 to 4500 K) at 120 K/ps, with its pressure corrected to DFT's, to 45% of their starting temperature, and then to 300 K in a few ps. VASP, in r²SCAN+rVV10 without spin, then relaxed each glass's atoms and volume at 0 K. Springs kept the hot anions from pairing. So fast a quench leaves more disorder than a real glass has, and the composition may really crystallise or unmix.", "cell": "Number 6 of 6. One cell's values scatter about the glass's.", "atoms_in_the_cell": {"B": 4, "Ge": 8, "O": 64, "Si": 21}, "structure": {"method": "A learned potential's quench, last relaxed in r²SCAN+rVV10 by our DFT code.", "cubic_cell_side_angstrom": 11.501, "positions_angstrom": {"B": [[6.01, 0.39, 5.87], [3.79, 10.3, 0.17], [7.46, 9.58, 1.84], [5.43, 9.65, 5.25]], "Ge": [[1.77, 2.65, 5.77], [2.45, 9.65, 9.22], [10.23, 9.67, 4.54], [7.01, 7.45, 3.56], [3.12, 4.74, 3.62], [8.6, 5.0, 3.48], [3.42, 0.4, 6.97], [10.98, 1.51, 0.78]], "O": [[4.84, 11.09, 11.27], [4.82, 8.73, 4.41], [0.65, 2.81, 0.96], [0.25, 10.26, 5.19], [6.87, 7.09, 5.27], [3.1, 9.52, 10.81], [9.05, 10.81, 5.11], [11.37, 7.18, 3.23], [7.23, 0.98, 5.89], [6.92, 1.24, 11.39], [0.92, 1.34, 4.99], [10.91, 0.74, 9.16], [11.36, 5.63, 8.03], [0.92, 9.08, 1.49], [9.35, 1.95, 4.65], [10.23, 9.45, 2.8], [2.78, 8.16, 5.95], [7.29, 9.1, 3.12], [2.58, 1.92, 7.13], [9.85, 10.18, 10.56], [1.87, 4.78, 2.43], [10.82, 5.31, 10.49], [0.27, 0.17, 0.03], [6.78, 6.08, 10.2], [9.55, 2.05, 11.46], [6.78, 10.71, 1.51], [9.79, 5.39, 4.72], [3.46, 6.3, 4.3], [6.33, 4.75, 1.01], [0.71, 3.85, 6.41], [4.5, 4.27, 2.71], [6.9, 4.61, 3.69], [2.95, 3.46, 4.77], [10.26, 3.3, 8.69], [3.42, 10.25, 1.48], [7.17, 7.36, 7.86], [8.88, 5.61, 8.75], [8.46, 6.66, 2.9], [7.64, 3.62, 10.59], [1.67, 11.08, 3.15], [8.58, 8.0, 9.93], [5.71, 6.71, 2.65], [2.38, 5.83, 7.24], [2.5, 8.58, 3.35], [5.64, 10.95, 4.92], [8.37, 1.54, 9.21], [3.26, 10.96, 8.41], [0.75, 9.99, 9.44], [9.64, 1.19, 7.0], [2.75, 11.04, 5.58], [9.93, 8.08, 5.23], [11.44, 3.31, 3.45], [2.75, 8.09, 8.54], [8.69, 5.66, 0.41], [5.9, 9.21, 6.46], [10.35, 1.16, 2.38], [8.25, 8.94, 0.9], [0.48, 6.37, 5.58], [9.03, 3.53, 2.63], [7.22, 10.27, 10.45], [10.96, 5.07, 1.57], [4.76, 6.9, 7.07], [5.1, 0.8, 6.8], [10.58, 7.48, 0.73]], "Si": [[5.86, 5.08, 2.51], [8.82, 0.82, 5.67], [8.5, 9.33, 10.82], [6.42, 11.22, 0.01], [10.27, 5.91, 0.38], [8.11, 2.1, 10.71], [7.34, 5.02, 11.3], [11.12, 8.28, 2.05], [6.16, 7.6, 6.65], [2.13, 9.76, 2.32], [10.05, 2.45, 3.33], [1.39, 11.31, 4.73], [0.87, 5.41, 6.81], [0.52, 3.99, 2.08], [10.32, 4.9, 9.0], [3.4, 7.91, 4.47], [7.84, 6.77, 9.17], [10.72, 6.76, 4.66], [9.81, 1.73, 8.5], [3.17, 7.25, 7.22], [11.2, 10.99, 10.15]]}}, "density": {"method": "The volume that VASP's r²SCAN+rVV10 gave after the learned potential's quench.", "known_error": "It was 4% from the measured density (root mean square) in 45 oxide glasses and dense films.", "g_per_cm3": 2.44}, "thermal_conductivity": {"method": "Calculated by the harmonic theory of Allen and Feldman, in r²SCAN+rVV10 without spin, by our plane-wave PAW DFT code. That relaxed the cell's atoms again at its volume, to 0.003 eV/Å, and found its force constants by perturbation theory, at 500 eV and Γ. They were interpolated to 4×4×4 wavevectors, with the long-ranged forces of the Born charges. A mode's diffusivity sums its couplings to the others by the heat flux, and we gave that sum's delta function a Gaussian's standard deviation of 1.5 meV, which is four spacings of the lower half of the modes. The modes have Bose–Einstein statistics, and the structure is frozen at every temperature. Anharmonicity, the long free paths of sound waves, any electrons' heat and a film's interfaces are left out.", "known_error": "It usually reads low, and it failed its check on films. For about 55 bulk oxide glasses at room temperature, it gave a median 0.8 of the measured value, and 0.65 to 1.1 for eight in ten. About a quarter of those were measured as diffusivities, which we multiplied by our own heat capacities. For 19 oxide and nitride films the median was 0.8 too, but that range was 0.5 to 1.6, and it predicted the changes between one laboratory's films no better than assuming none. In–Zn and In–Ga–Zn oxides read 0.45 to 0.75, and no oxide of Hf or Zr could be checked. Other temperatures are nearly unchecked, and the cold values can be much lower still, as Si₃N₄'s was at 100 K.", "at_300_k_w_per_m_k": 0.717, "along_x_y_and_z_at_300_k_w_per_m_k": [0.673, 0.749, 0.728], "by_temperature_w_per_m_k": {"100 K": 0.404, "150 K": 0.533, "200 K": 0.616, "250 K": 0.674, "300 K": 0.717, "400 K": 0.776, "500 K": 0.813, "600 K": 0.838}}, "dielectric_response": {"method": "Perturbation theory in r²SCAN+rVV10 by our DFT code, on a shifted 2×2×2 mesh, with the ions' part from the harmonic modes at Γ. One soft mode can dominate that part in a cell.", "known_error": "These weren't themselves checked against measurements. In 356 oxide cells both constants were a median 2% above those of a method in VASP, whose static constant erred by about 25% against measured oxides. That one was 1.6 to 1.8 times too high for five of nine films with much La or Zr, and only 0.4 to 0.6 of the four highest measured constants, those of Nb₂O₅, SrTa₂O₆, LaLuO₃ and a bismuth borate.", "electronic_dielectric_constant": 2.18, "static_dielectric_constant": 3.94, "mean_born_charges_e": {"B": 2.19, "Ge": 3.18, "O": -1.6, "Si": 3.24}}, "run_times": ["r²SCAN+rVV10 relaxation, perturbation theory with a field and Allen–Feldman sums in our DFT code (97 atoms): 916 s on 16 vCPUs (AMD EPYC)."]}